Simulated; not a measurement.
{"formula": "VRh6Sn", "space_group": "P4/mmm", "property": "plasma frequency and Fermi velocity", "method": {"name": "r²SCAN", "program": "The DFT code and BoltzTraP2 26.3.1", "known_error": "In our tests on 28 metals, its plasma frequencies missed the measured ones by 13% in the median and were mostly too high, most of all in the magnets Fe and FeSn, at 1.7 and 2.6 times the measured."}, "notes": ["BoltzTraP2 interpolated the bands from 440 irreducible k-points. The sums over the Fermi surface are at 300 K, without spin–orbit coupling. The plasma frequency is Drude's, unscreened. All electrons are taken to have one mean free path λ, which isn't calculated. Correlations that make electrons heavier are left out."], "structure": {"cell": {"a": 3.845, "c": 7.715}, "sites": [["V", "1a", 0, 0, 0], ["Rh", "1c", 0.5, 0.5, 0], ["Rh", "1d", 0.5, 0.5, 0.5], ["Rh", "4i", 0, 0.5, 0.2344], ["Sn", "1b", 0, 0, 0.5]], "relaxed_in": "r²SCAN", "starting_structure": "a calculated one from the Alexandria database"}, "values": {"plasma_frequency_eV": 4.54, "rms_fermi_velocity_1e5_m_per_s": 4.38, "resistivity_times_mean_free_path_1e-16_ohm_m2": 11.2, "lowest_plasma_frequency_eV": 3.73, "highest_plasma_frequency_eV": 4.89, "resistivity_times_mean_free_path_along_best_axis_1e-16_ohm_m2": 9.55, "resistivity_times_mean_free_path_along_worst_axis_1e-16_ohm_m2": 16.8}, "ground_state": {"method": "r²SCAN", "program": "dft", "energy_above_hull_meV_per_atom": 0, "magnetic_order": "none"}, "notes_on_the_results": {"notes": ["The plasma frequency is 4.89 eV in the ab plane and 3.73 along c, with a root mean square of 4.54. On their own k-mesh, these sums have 0.58 states per eV and atom at the Fermi level.", "The resistivity times λ is 9.55 × 10⁻¹⁶ Ω m² in the ab plane and 16.8 along c, with a harmonic mean of 11.2."]}, "run_times": {"this_property": ["r²SCAN single point with band energies, 2 runs (8 atoms, 384 k-points): 14 s (bands at 75 k-points) and 15 s (bands at 175 k-points) on 4 vCPUs (AMD EPYC).", "r²SCAN single point with band energies, 3 runs (8 atoms, 384 k-points): from 11 s to 14 s (both of those: bands at 320 k-points) on 16 vCPUs (AMD EPYC), summing to 37 s.", "BoltzTraP2, band interpolation and Boltzmann transport, 3 runs (8 atoms, 9 bands): from 5 s (75 irreducible k-points) to 6 s (440 irreducible k-points) on 4 vCPUs (AMD EPYC), summing to 16 s.", "Together these used 13 vCPU-minutes."]}}